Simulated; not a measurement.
{"formula": "Th3In5", "space_group": "Cmcm", "property": "surface energy and work function", "of": {"face": "(0 0 1)", "terminations": ["In, with 2 Th at 0.53 Å beneath it as cut", "ThIn3, with In at 2.07 Å beneath it as cut"]}, "method": {"name": "r²SCAN on a slab", "program": "dft", "known_error": "In our r²SCAN tests, work functions were 0.2 eV too low on average and up to 0.7 (37 faces of 16 crystals), and five elements' mean surface energies within 21% of measurement; compounds' are untested."}, "notes": ["The surface stress is rough: in our test on one face of a metal, it went from 0.8 to 1.9 N/m with the mesh and the thickness.", "The cut breaks 18.7 Th–In (3.17 to 3.51 Å) and 7.0 In–In (2.99 to 3.16 Å) bonds per nm², for the two new faces together.", "The slab's two sides differ, so its energy and stress are their means, and any pair of numbers is in the order of the terminations.", "The slab is bare and stoichiometric. A learned potential (PET-OMat) chose its cut and starting positions, from which r²SCAN relaxed it, with its middle held. A reconstruction may have been missed, and no other thickness was tried.", "The values leave out spin–orbit coupling."], "values": {"mean_surface_energy_J_per_m2": 1.22, "work_function_eV": [3.75, 3.82], "mean_tensile_surface_stress_averaged_over_directions_N_per_m": 1.8, "outer_atoms_move_out_from_slab_middle_A": [{"In": 0.02}, {"Th": 0.01, "In": {"least": 0.08, "greatest": 0.18}}]}, "structure": {"cell": {"a": 10.309, "b": 8.279, "c": 10.412}, "sites": [["Th", "4c", 0, 0.1338, 0.25], ["Th", "8e", 0.2943, 0, 0], ["In", "4c", 0, 0.52, 0.25], ["In", "8f", 0, 0.1915, 0.5513], ["In", "8g", 0.2085, 0.7848, 0.25]], "relaxed_in": "r²SCAN", "starting_structure": "a calculated one from the Materials Project", "slab": {"atoms": 16, "thickness_A": 10.4, "surface_cell": {"a": 6.61, "b": 6.61, "gamma": 102.5}}}, "ground_state": {"method": "r²SCAN", "program": "dft", "energy_above_hull_meV_per_atom": 0, "magnetic_order": "none"}, "run_times": {"this_property": ["The learned potential PET-OMat, first guess at the structure, which DFT may not use (16 atoms): 8 s on 4 vCPUs (AMD EPYC).", "The learned potential PET-OMat, screening and relaxations of candidate slabs, 3 runs (at most 112 atoms): from 31 s (1 face) to 4.3 min (14 faces) on 16 vCPUs (AMD EPYC), summing to 5.8 min.", "r²SCAN relaxation in a fixed cell, 5 runs (cell with vacuum): from 32 s (16 atoms, 36 k-points, 5 steps) to 81 s (32 atoms, 24 k-points, 6 steps) on 16 vCPUs (AMD EPYC), summing to 5.1 min.", "r²SCAN single point, 8 runs: from 29 s (16 atoms, 567 k-points) to 90 s (32 atoms, 54 k-points, cell with vacuum) on 16 vCPUs (AMD EPYC), summing to 7.5 min.", "Together these used 4.9 vCPU-hours.", "These runs were for 5 cuts of its faces together."]}}